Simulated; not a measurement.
{"material": "amorphous SiO₂/largely crystalline HfO₂ with an oxide layer of 50% Lu and 50% Mo", "family": "dipole layers between amorphous silica and largely crystalline hafnia", "design": {"dopant": "Lu", "codopant": "Mo", "share": 50}, "added_cations_1e14_per_cm2": {"Lu": 3.63, "Mo": 3.63}, "method": "Learned potentials made this structure. NEP89 quenched the two films, and PET-MAD relaxed them, and then, with every mass set to 25 u, melted the middle of the stack at 5000 K, held it at 3200 K for 4.5 ps, cooled it to 1400 K in 9 ps and then to 100 K, and relaxed it. r²SCAN at 500 eV (PAW, Γ point, dipole correction) then relaxed it for up to 12 steps, towards 0.12 eV/Å. Atoms tagged 0 stayed where the potentials put them, and those tagged 2 moved as one body. The undoped stacks' and crystalline oxides' values were calculated beforehand in the DFT code, with the same PAW files. A threshold shift is the vacuum step of a blank, which is the same stack with a layer of HfO₂, less this stack's.", "check_against_measurements": "This method missed its check: for six elements, differences between mean shifts were 0.32 V off, where 0.25 was allowed and predicting no change gives 0.44. That supports a large change's direction, and not its size. The other quantities are unchecked. No measured shift was compared for Lu. No measured shift was compared for Mo.", "limits": "There is no silicon channel, gate metal or fixed charge, and the layer was put at the interface by hand. The potentials have no explicit long-range electrostatics. PET-MAD's energies favour large dipoles more than r²SCAN's do, so it probably exaggerates differences between layers. The slab's free faces can set its gap. The melt's height is fixed by an assumed volume for each oxide, which the added thickness mostly repeats.", "note": "This is one small glass. Its step scatters from glass to glass by 0.6 to 1.2 V, depending on the layer, so only the mean of many is a prediction. A state's shares are as the DFT code divides it among the atoms, and another division would give other shares.", "zero_of_the_shifts": "The blank only adds HfO₂ to HfO₂, which should shift nothing, yet its vacuum step lies 0.26 ± 0.05 V from that of the stack with no layer, for an unknown cause. So the zero of these shifts is unsure by about that much, and those from the blank were mostly more negative than the measured ones. This layer's mean shift is negative from the blank and positive from the stack with no layer, so the calculation doesn't show which way it moves a threshold.", "threshold_shift_of_all_cells_V": {"mean": -0.122, "standard_error": 0.081, "cells": 127, "mean_from_the_stack_with_no_layer": 0.147}, "r2SCAN": {"vacuum_step_hafnia_less_silica_eV": -0.863, "slab_gap_eV": 3.057, "highest_filled_state_shares": {"Si": 0.0, "O": 0.94, "Hf": 0.05, "Lu": 0.01, "Mo": 0.01}, "lowest_empty_state_shares": {"Si": 0.0, "O": 0.37, "Hf": 0.03, "Lu": 0.02, "Mo": 0.58}, "threshold_shift_V": -0.663, "largest_force_left_eV_per_angstrom": 0.086, "dopants": {"Lu": {"effective_coordination_number": 5.35, "oxygen_bond_angstrom": 2.198, "share_of_its_oxygens_on_Si": 0.43, "share_of_its_oxygens_on_Hf": 0.33}, "Mo": {"effective_coordination_number": 3.79, "oxygen_bond_angstrom": 1.773, "share_of_its_oxygens_on_Si": 0.06, "share_of_its_oxygens_on_Hf": 0.38}}, "Si_O_Si_bridges": 44, "oxygens_on_one_Si": 8, "O_O_bonds": 0}, "structure_from_the_learned_potentials": {"cell_angstrom": [10.5, 10.5, 30.0], "elements": "Si Si O O Si O Si O Si Si O O O O O O Si O O Si O O Si O O O O O Si O O O O Si O O Si Si O O Si O Si Si O O Si Si O O O O O O Si O O O O O O O Si O O Si O Si Si O O Si O O O Hf Hf O Hf Hf O Hf Hf O O O O O O Hf O O O O O O O O O Hf Hf O O O Hf Hf O O O Hf O O O O Hf O Hf O O Hf Hf O Hf Hf Hf Hf O O O O O Hf O Hf O O O O O Hf O O O Hf Lu O O O Lu O O O Mo O O Lu O Mo O O O O O Mo O O O O Mo Lu", "tags": "10101111000111100010000110110000000110011110001110101001110001100001000111221222111212212211122122212112111212222121112212112121112222112121112211111111111111111111111111", "positions_angstrom": [[1.204, 2.982, 12.333], [3.743, 7.962, 6.201], [7.138, 9.729, 13.086], [6.683, 7.696, 8.096], [9.145, 6.3, 11.999], [1.18, 7.805, 9.531], [5.768, 9.706, 12.272], [2.696, 5.613, 9.213], [7.82, 4.75, 7.254], [2.595, 2.684, 7.53], [5.491, 1.182, 6.367], [2.425, 1.917, 12.244], [5.264, 5.497, 12.585], [4.57, 0.224, 12.776], [5.925, 9.978, 10.629], [7.615, 5.301, 8.772], [2.109, 6.927, 8.51], [10.08, 1.79, 8.366], [6.125, 6.773, 10.463], [6.416, 6.373, 8.98], [4.412, 10.348, 8.329], [3.906, 3.559, 7.849], [4.159, 0.345, 6.793], [8.705, 1.281, 11.054], [5.221, 8.156, 12.45], [9.396, 4.462, 7.09], [4.762, 2.878, 12.671], [4.235, 1.402, 10.486], [6.806, 7.455, 6.484], [1.114, 6.364, 7.378], [6.284, 1.548, 8.864], [2.072, 2.208, 8.966], [2.573, 7.153, 5.348], [4.028, 4.717, 8.97], [5.128, 5.672, 8.317], [0.454, 3.011, 10.775], [10.045, 7.975, 9.647], [6.64, 1.864, 7.298], [7.368, 5.939, 6.228], [0.149, 2.188, 13.3], [0.0, 0.784, 14.059], [1.474, 4.399, 12.973], [9.696, 0.065, 11.298], [9.496, 8.738, 6.556], [3.752, 9.564, 5.901], [1.523, 3.654, 6.857], [3.995, 1.58, 12.083], [0.683, 1.807, 9.632], [4.324, 4.201, 10.448], [0.493, 5.216, 5.161], [7.609, 6.866, 12.494], [6.892, 3.44, 7.021], [9.237, 4.727, 12.211], [9.544, 8.254, 8.117], [1.056, 6.641, 5.786], [9.444, 6.649, 10.41], [9.429, 9.125, 10.609], [0.619, 0.457, 10.506], [3.296, 7.754, 7.765], [2.926, 1.389, 6.64], [8.011, 1.134, 6.901], [9.859, 10.258, 12.935], [5.297, 4.087, 11.75], [10.473, 7.84, 5.604], [5.292, 7.533, 5.868], [9.605, 1.288, 6.872], [10.063, 10.273, 6.491], [5.235, 0.517, 9.591], [0.107, 3.94, 6.153], [7.954, 8.522, 6.014], [10.096, 2.412, 5.764], [6.009, 6.819, 12.061], [3.277, 2.49, 20.712], [0.467, 4.064, 19.19], [1.909, 4.086, 23.022], [8.628, 0.585, 24.404], [6.973, 2.239, 19.314], [4.627, 7.591, 22.829], [3.382, 0.587, 24.414], [6.042, 2.336, 23.303], [4.195, 8.702, 16.201], [1.804, 9.219, 19.431], [1.744, 2.33, 19.26], [9.879, 4.089, 22.818], [0.541, 2.278, 21.157], [9.878, 0.588, 22.822], [4.678, 2.34, 24.78], [5.743, 9.293, 21.11], [4.627, 0.591, 22.826], [0.795, 5.837, 23.304], [5.962, 4.085, 19.227], [7.365, 5.675, 17.435], [8.127, 0.528, 19.103], [9.876, 7.588, 22.819], [1.908, 7.589, 23.024], [8.086, 7.681, 19.268], [9.926, 2.34, 24.778], [7.486, 9.338, 24.828], [7.485, 5.833, 24.833], [6.978, 9.395, 19.478], [6.042, 9.337, 23.306], [6.524, 7.589, 15.242], [2.066, 5.132, 16.144], [2.235, 2.337, 24.839], [9.562, 7.616, 20.674], [9.578, 0.636, 20.645], [3.292, 5.744, 20.884], [2.236, 9.338, 24.838], [0.506, 9.473, 21.036], [3.38, 7.587, 24.416], [7.157, 0.587, 23.012], [4.628, 4.094, 22.828], [1.907, 0.587, 23.026], [0.102, 1.047, 18.911], [0.795, 2.337, 23.307], [5.789, 2.338, 21.161], [10.053, 2.156, 17.072], [5.802, 5.912, 21.151], [9.927, 9.333, 24.778], [8.631, 7.584, 24.405], [9.797, 4.056, 20.78], [7.484, 2.335, 24.827], [4.27, 0.621, 20.69], [4.309, 7.561, 20.688], [0.794, 9.336, 23.307], [4.504, 4.098, 20.702], [7.158, 4.087, 23.013], [5.564, 7.52, 19.017], [8.471, 2.499, 20.66], [2.747, 0.534, 19.237], [7.154, 7.585, 23.02], [3.38, 4.087, 24.415], [9.926, 5.834, 24.775], [8.63, 4.084, 24.403], [0.468, 5.856, 21.219], [5.615, 0.669, 19.2], [4.677, 5.838, 24.79], [6.611, 9.147, 17.406], [2.234, 5.838, 24.835], [6.925, 5.98, 19.386], [1.549, 9.323, 17.281], [8.492, 9.404, 20.972], [4.679, 9.34, 24.784], [6.04, 5.835, 23.311], [0.498, 5.482, 14.482], [4.671, 6.048, 16.894], [8.918, 6.084, 15.251], [1.379, 10.439, 14.508], [1.69, 5.891, 19.464], [4.302, 3.351, 16.095], [3.234, 9.304, 20.965], [8.525, 5.602, 20.543], [1.079, 8.978, 15.63], [1.47, 2.461, 17.276], [7.099, 3.998, 15.139], [8.309, 8.283, 14.092], [9.965, 3.889, 15.927], [5.572, 7.869, 16.7], [6.742, 3.802, 11.189], [0.375, 7.63, 19.207], [3.18, 4.199, 18.716], [2.947, 7.613, 19.134], [8.255, 3.043, 17.737], [8.23, 4.682, 16.168], [9.742, 1.026, 15.464], [10.023, 7.104, 13.088], [9.847, 8.799, 15.614], [1.629, 7.439, 15.031], [3.561, 4.614, 16.912], [8.615, 3.336, 10.794]]}, "structure_after_r2SCAN": {"cell_angstrom": [10.5, 10.5, 30.0], "elements": "Si Si O O Si O Si O Si Si O O O O O O Si O O Si O O Si O O O O O Si O O O O Si O O Si Si O O Si O Si Si O O Si Si O O O O O O Si O O O O O O O Si O O Si O Si Si O O Si O O O Hf Hf O Hf Hf O Hf Hf O O O O O O Hf O O O O O O O O O Hf Hf O O O Hf Hf O O O Hf O O O O Hf O Hf O O Hf Hf O Hf Hf Hf Hf O O O O O Hf O Hf O O O O O Hf O O O Hf Lu O O O Lu O O O Mo O O Lu O Mo O O O O O Mo O O O O Mo Lu", "tags": "10101111000111100010000110110000000110011110001110101001110001100001000111221222111212212211122122212112111212222121112212112121112222112121112211111111111111111111111111", "positions_angstrom": [[1.25, 3.116, 12.186], [3.743, 7.962, 6.201], [7.104, 9.832, 13.017], [6.683, 7.696, 8.096], [9.129, 6.435, 11.94], [1.179, 7.807, 9.533], [5.722, 9.744, 12.241], [2.693, 5.609, 9.212], [7.82, 4.75, 7.254], [2.595, 2.684, 7.53], [5.491, 1.182, 6.367], [2.415, 1.998, 12.144], [5.239, 5.553, 12.602], [4.522, 0.26, 12.731], [5.892, 9.978, 10.603], [7.615, 5.301, 8.772], [2.109, 6.927, 8.51], [10.08, 1.79, 8.366], [6.116, 6.773, 10.462], [6.416, 6.373, 8.98], [4.412, 10.348, 8.329], [3.906, 3.559, 7.849], [4.159, 0.345, 6.793], [8.675, 1.332, 10.921], [5.191, 8.196, 12.424], [9.396, 4.462, 7.09], [4.761, 2.904, 12.661], [4.245, 1.449, 10.453], [6.806, 7.455, 6.484], [1.114, 6.364, 7.378], [6.284, 1.548, 8.864], [2.072, 2.208, 8.966], [2.573, 7.153, 5.348], [4.028, 4.717, 8.97], [5.128, 5.672, 8.317], [0.46, 3.125, 10.66], [10.048, 7.997, 9.629], [6.64, 1.864, 7.298], [7.368, 5.939, 6.228], [0.098, 2.363, 13.08], [0.007, 0.97, 13.873], [1.592, 4.534, 12.765], [9.66, 0.124, 11.215], [9.496, 8.738, 6.556], [3.752, 9.564, 5.901], [1.523, 3.654, 6.857], [3.983, 1.628, 12.042], [0.668, 1.85, 9.607], [4.36, 4.217, 10.446], [0.493, 5.216, 5.161], [7.606, 6.952, 12.463], [6.892, 3.44, 7.021], [9.334, 4.89, 12.281], [9.544, 8.254, 8.117], [1.056, 6.641, 5.786], [9.38, 6.68, 10.335], [9.425, 9.172, 10.556], [0.611, 0.524, 10.511], [3.296, 7.754, 7.765], [2.926, 1.389, 6.64], [8.011, 1.134, 6.901], [9.773, 10.397, 12.86], [5.294, 4.138, 11.777], [10.473, 7.84, 5.604], [5.292, 7.533, 5.868], [9.605, 1.288, 6.872], [10.063, 10.273, 6.491], [5.226, 0.531, 9.578], [0.107, 3.94, 6.153], [7.954, 8.522, 6.014], [10.096, 2.412, 5.764], [5.998, 6.864, 12.06], [3.397, 2.934, 20.378], [0.547, 4.503, 18.749], [2.015, 4.57, 22.61], [8.734, 1.069, 23.992], [7.071, 2.703, 18.934], [4.733, 8.074, 22.417], [3.488, 1.071, 24.002], [6.148, 2.82, 22.891], [4.202, 9.027, 15.788], [1.902, 9.72, 19.07], [1.888, 2.774, 18.921], [9.985, 4.573, 22.406], [0.659, 2.773, 20.754], [9.984, 1.072, 22.41], [4.784, 2.824, 24.368], [5.852, 9.761, 20.67], [4.733, 1.075, 22.414], [0.901, 6.321, 22.892], [6.059, 4.533, 18.848], [7.456, 5.985, 17.104], [8.254, 1.001, 18.684], [9.982, 8.072, 22.407], [2.014, 8.073, 22.612], [8.165, 8.138, 18.849], [10.032, 2.824, 24.366], [7.592, 9.822, 24.416], [7.591, 6.317, 24.421], [7.09, 9.879, 19.032], [6.148, 9.821, 22.894], [6.551, 7.784, 15.03], [2.179, 5.36, 15.748], [2.341, 2.821, 24.427], [9.652, 8.078, 20.259], [9.674, 1.092, 20.263], [3.39, 6.209, 20.464], [2.342, 9.822, 24.426], [0.603, 9.943, 20.666], [3.486, 8.071, 24.004], [7.263, 1.071, 22.6], [4.734, 4.578, 22.416], [2.013, 1.071, 22.614], [0.276, 1.413, 18.578], [0.901, 2.821, 22.895], [5.912, 2.796, 20.758], [10.203, 2.518, 16.775], [5.898, 6.385, 20.752], [10.033, 9.817, 24.366], [8.737, 8.067, 23.993], [9.908, 4.529, 20.369], [7.59, 2.818, 24.415], [4.402, 1.073, 20.295], [4.4, 8.032, 20.288], [0.9, 9.82, 22.895], [4.595, 4.56, 20.307], [7.264, 4.571, 22.601], [5.636, 7.933, 18.592], [8.591, 2.971, 20.251], [2.909, 1.002, 18.848], [7.26, 8.069, 22.608], [3.486, 4.571, 24.003], [10.032, 6.318, 24.363], [8.736, 4.568, 23.991], [0.582, 6.319, 20.794], [5.737, 1.143, 18.79], [4.783, 6.322, 24.378], [6.596, 9.601, 16.998], [2.34, 6.322, 24.423], [7.024, 6.434, 19.01], [1.715, 9.729, 16.949], [8.589, 9.867, 20.545], [4.785, 9.824, 24.372], [6.146, 6.319, 22.899], [0.579, 5.714, 14.196], [4.685, 6.392, 16.62], [9.069, 6.41, 15.052], [1.422, 10.661, 14.193], [1.79, 6.358, 19.034], [4.48, 3.645, 15.81], [3.333, 9.777, 20.595], [8.633, 6.074, 20.148], [1.169, 9.236, 15.365], [1.616, 2.836, 16.925], [7.195, 4.358, 14.784], [8.386, 8.46, 13.994], [10.059, 4.16, 15.543], [5.562, 8.251, 16.409], [6.77, 3.896, 11.268], [0.467, 8.11, 18.809], [3.263, 4.576, 18.383], [3.04, 8.106, 18.752], [8.379, 3.461, 17.36], [8.318, 4.968, 15.87], [9.832, 1.256, 15.3], [10.066, 7.348, 12.872], [9.941, 9.058, 15.459], [1.712, 7.691, 14.786], [3.663, 4.907, 16.56], [8.653, 3.411, 10.927]]}, "run_times": ["melt and quench of 2 cells with the learned potential PET-MAD, 64 runs (170 atoms): 2,502 to 6,261 s each on 4 vCPUs (AMD EPYC, Intel Xeon).", "r²SCAN relaxation, 128 runs (170 atoms): 121 to 1,230 s each on 16 vCPUs (AMD EPYC, Intel Xeon).", "HSE06 single point, 4 runs (170 atoms): 420 to 879 s each on 16 vCPUs (AMD EPYC)."]}